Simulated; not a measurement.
{"formula": "RuO(PO4)", "space_group": "C2/c", "property": "orbital make-up of the electronic states", "method": {"name": "r²SCAN, with Löwdin's projections of the states", "program": "our DFT code", "known_error": "In our tests on 61 crystals, our DFT code and VASP agreed within 0.05 eV on a centre and 1 point on a share nine times in ten, but another choice of orbitals often changes a share by 10 to 60% of itself, and typically moves a centre by 0.1 eV, or by 0.3 for an early metal's d and 0.7 for a metal's p."}, "notes": ["Our DFT code projects the states on free atoms' orbitals, made orthogonal by Löwdin's method, and our own script averages over energy, so counts and shares are approximate.", "A shell's centre is the mean energy of the middle 80% of its filled states, over all its element's atoms, and its marks are the means around their 10% and 90% points. Its count includes its share of the bonds, so a formally empty shell has one too.", "What a shell has below the lowest energy that is counted, as in the 2s bands of N, O and F, is left out, so its count can be short.", "Energies are from the valence-band top, and states are counted down to −12 eV. A shell may have gaps between its marks, so its centre is a mean and needn't be a level. Weight in a distant band can pull a mark far out, and the centre too.", "The shares of the highest filled and the lowest empty state are means over any states that are degenerate with them. Those within 0.3 eV can differ, since a flatter band nearby can outweigh that state.", "The rest of the states lies in shells that aren't named, such as most elements' outer s, or in no orbital, as between the atoms. Most metals' empty p shells aren't projected on, so their neighbours' counts and shares take in part of that weight.", "The remaining notes are on the crystal's structure and ground state.", "r²SCAN can choose the wrong magnetic order, or give one to a crystal that really has none."], "caution": "The crystal's structure or ground state is in some doubt; see the notes after the results.", "structure": {"cell": {"a": 7.287, "b": 7.187, "c": 7.175, "beta": 119.74}, "sites": [["Ru", "4a", 0, 0, 0], ["P", "4e", 0, 0.3809, 0.25], ["O", "4e", 0, 0.9371, 0.25], ["O", "8f", -0.0084, 0.2623, 0.0668], ["O", "8f", 0.1903, 0.5114, 0.3423]], "relaxed_in": "r²SCAN", "starting_structure": "a calculated one from the Alexandria database"}, "values": {"filled_shells": {"Ru 4d": {"electrons_per_atom": 5.6, "centre_eV": -4.46, "lower_mark_eV": -8.1, "upper_mark_eV": -0.5}, "P 3p": {"electrons_per_atom": 1.0, "centre_eV": -6.09, "lower_mark_eV": -8.0, "upper_mark_eV": -2.8}, "O 2p": {"electrons_per_atom": 4.9, "centre_eV": -3.85, "lower_mark_eV": -7.6, "upper_mark_eV": -1.2}}, "shares_within_0.3_eV_of_the_valence_band_top_percent": {"O 2p": 58, "Ru 4d": 39, "the rest": 2}, "shares_within_0.3_eV_of_the_conduction_band_bottom_percent": {"Ru 4d": 63, "O 2p": 33, "P 3p": 2, "the rest": 3}, "shares_of_the_highest_filled_state_percent": {"O 2p": 60, "Ru 4d": 37, "the rest": 2}, "shares_of_the_lowest_empty_state_percent": {"Ru 4d": 67, "O 2p": 27, "P 3p": 2, "the rest": 4}}, "ground_state": {"method": "r²SCAN", "program": "our DFT code", "energy_above_hull_meV_per_atom": 7, "magnetic_order": "antiferromagnetic"}, "notes_on_the_results": {"notes": ["The remaining notes are on the crystal's structure and ground state.", "The crystal lies 7 meV per atom above another structure of this formula, one from our own calculations in space group C2/c too but with its atoms arranged differently.", "Without a U, the gap in r²SCAN of a compound with moments on an open d shell can be several times too narrow.", "The ground state leaves out spin–orbit coupling, which is strong on Ru, and can change or remove the moments, and with them the order and any gap."]}, "run_times": {"this_property": ["Our DFT code, r²SCAN single point with density of states (28 atoms, 100 k-points, 648-point k-mesh for the density of states, spin-polarised): 70 s on 16 vCPUs (AMD EPYC)."]}}